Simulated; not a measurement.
{"formula": "GdHoCu2O2S2", "space_group": "P4mm", "property": "relaxed structure and formation energy", "method": {"name": "r²SCAN", "program": "our DFT code", "known_error": "On compounds of trivalent lanthanides with 4f in the core in our tests, it missed measured volumes by 1.5% and five formation enthalpies by 0.1 eV per atom on average. Its competing phases and elements may have used any of our builds. Put on one zero, their energies agreed within 0.13 meV per atom in nine of ten, but about one magnetic run in fifty ended in another state."}, "notes": ["A learned potential took the relaxation's first steps, and DFT finished it. No distortion of lower symmetry was looked for, except any that an order of spins or orbitals brings, so the crystal may be unstable against one.", "The hull is built from a list of measured and predicted phases of these elements, in the same method. Most of those were relaxed by a learned potential and then loosely by DFT, which in a few left the potential's cell as it was.", "A label such as S1 counts that element's sites, in the structure's order.", "Our list of phases has no other structure of this formula, so none was compared.", "Ho is calculated as trivalent, with its 4f electrons held in the core, so their moment and levels are left out. Its PAW file is pslibrary's, regenerated with an added f projector that was set by agreement with VASP.", "Holding 4f in the core leaves false steps in formation energy from one lanthanide to the next. In our tests against measurement, and relative to La₂O₃, the sesquioxides in plain r²SCAN are bound too weakly by 0.4 eV for each Pr, 0.25 for Nd and 0.1 for Sm, and too strongly by up to 0.1 for Tb to Er and 0.2 for Tm. Gd's and Lu's, with 4f in the valence, are 0.15 and 0.2 too weak on that scale. The steps are smaller in alloys. The energy above the hull mostly cancels these steps. A frozen 4f shell overstates the lanthanides' contraction. In our r²SCAN tests against measured cells, insulators' volumes were typically 2% too large with Pr or Nd and 1 to 2% too small with Dy to Tm, against 0.5% too large with Y, La or Lu.", "Its gap is called direct or indirect in the zone of the magnetic cell, which is twice as large as the crystal's primitive cell and folds its bands.", "The gap in r²SCAN is typically 20 to 30% too narrow, by our tests.", "r²SCAN can choose the wrong magnetic order, or give one to a crystal that really has none."], "structure": {"cell": {"a": 3.813, "c": 8.349}, "sites": [["Gd", "1a", 0, 0, 0], ["Ho", "1b", 0.5, 0.5, 0.277], ["Cu", "2c", 0.5, 0, 0.6379], ["O", "2c", 0.5, 0, 0.1442], ["S", "1a", 0, 0, 0.4665], ["S", "1b", 0.5, 0.5, 0.813]], "relaxed_in": "r²SCAN", "before_relaxation": {"source": "a calculated one from the Open Quantum Materials Database", "space_group": "P4mm", "cell": {"a": 3.819, "c": 8.329}, "sites": [["Gd", "1a", 0, 0, 0], ["Ho", "1b", 0.5, 0.5, 0.2768], ["Cu", "2c", 0.5, 0, 0.6393], ["O", "2c", 0.5, 0, 0.1428], ["S", "1a", 0, 0, 0.4667], ["S", "1b", 0.5, 0.5, 0.8141]]}}, "values": {"formation_energy_eV_per_atom": -2.242, "energy_above_hull_meV_per_atom": 28, "band_gap_eV": 1.93, "gap_is_direct": true, "least_direct_gap_eV": 1.93, "density_g_per_cm3": 7.46, "volume_Å3_per_atom": 15.17, "magnetic_order_without_the_4f_moments_of_Ho": "antiferromagnetic", "kind_of_order_is_decided_in_this_method": true, "net_moment_without_the_4f_moments_of_Ho_μB_per_formula_unit": 0.0, "dimensions_of_bonding": 3, "is_polar": true, "nearest_neighbours_Å": {"Ho–O": 2.21, "Gd–O": 2.25, "Cu–S": 2.38}, "neighbours": {"Gd": "4 O at 2.25 Å and 4 S at 3.12 Å [1 more S at 3.89 Å]", "Ho": "4 O at 2.21 Å and 4 S at 3.13 Å", "Cu": "4 S (2 at 2.38 and 2 at 2.40 Å) and 4 Cu at 2.70 Å [CuS₄ tetrahedron, angles 105 to 111°]", "O": "2 Ho at 2.21 Å and 2 Gd at 2.25 Å", "S1": "4 Cu at 2.38 Å and 4 Ho at 3.13 Å", "S2": "4 Cu at 2.40 Å and 4 Gd at 3.12 Å"}, "shortest_distances_of_other_pairs_Å": {"Gd–Ho": 3.55, "Ho–Cu": 3.57, "Gd–Cu": 3.57, "Gd–Gd": 3.81, "Ho–Ho": 3.81}, "lowest_mixture_of_other_formulas": [{"formula": "Cu3S2", "space_group": "P-42_1m", "share_of_atoms": 0.312, "formation_energy_eV_per_atom": -0.267, "structure_is_by_analogy": true}, {"formula": "Gd2O2S", "space_group": "P-3m1", "share_of_atoms": 0.312, "formation_energy_eV_per_atom": -3.422, "structure_is_from": "the Materials Project"}, {"formula": "Ho2O2S", "space_group": "P-3m1", "share_of_atoms": 0.312, "formation_energy_eV_per_atom": -3.575, "structure_is_from": "the Materials Project"}, {"formula": "Cu", "share_of_atoms": 0.062}], "energy_above_that_mixture_meV_per_atom": 28}, "notes_on_the_results": {"notes": ["Through its 4 O and 4 S, Gd shares faces with 4 Gd, edges with 4 Ho and 4 Cu, and corners with 4 Gd and 8 Cu. Through its 4 O and 4 S, Ho shares faces with 4 Ho, edges with 4 Gd and 4 Cu, and corners with 4 Ho and 8 Cu. Through its 4 S, Cu shares edges with 2 Gd, 2 Ho and 4 Cu, and corners with 4 Gd, 4 Ho and 4 Cu (Cu–S–Cu 105 to 106°).", "The formation energy is relative to ferromagnetic hcp Gd, hcp Ho (taken without spin, though weak 5d moments would lower that metal by about 20 meV per atom in r²SCAN with 4f frozen), fcc Cu, O₂ molecules and orthorhombic S₈."]}, "run_times": {"relaxation_and_ground_state": ["The learned potential PET-OMat, first guess at the structure, which DFT may not use (8 atoms): 7 s on 4 vCPUs (AMD EPYC).", "Our DFT code, r²SCAN single point, 11 runs (spin-polarised): from 12 s (8 atoms, 64 k-points, light settings) to 1.8 min (16 atoms, 150 k-points) on 4 vCPUs (Intel Xeon), summing to 5.5 min.", "Our DFT code, r²SCAN relaxation (8 atoms, 72 k-points, spin-polarised, 5 steps): 24 s on 4 vCPUs (Intel Xeon).", "Our DFT code, r²SCAN single point with band energies (16 atoms, 150 k-points, bands at 45 k-points, spin-polarised): 33 s on 16 vCPUs (Intel Xeon).", "Our DFT code, r²SCAN single point with band energies (16 atoms, 150 k-points, bands at 3 k-points, spin-polarised): 1.9 min on 4 vCPUs (Intel Xeon).", "Together these used 40 vCPU-minutes."]}}